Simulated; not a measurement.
{"formula": "AgInCr2O8·2H2O", "space_group": "P-1", "property": "Bader charges", "method": {"name": "r²SCAN, with Bader's analysis of the density", "program": "our DFT code", "known_error": "In our tests on over 100 crystals, our DFT code's and VASP's mean charges of an element differed by 0.01 e in the median, and by about 0.3 e at most, in perchlorates, where our DFT code's match a calculation with all the electrons."}, "notes": ["Sites are numbered by element in the order of the structure's list, and are given only where an element's atoms differ by 0.05 e or more.", "A Bader charge is not an oxidation state: in a salt it's usually smaller, and in an alloy it also counts how the atoms share the space.", "Our own script averages the atoms' charges, and gives any maximum of the density on a bond between two like atoms of a non-metal or metalloid to those atoms.", "The remaining notes are on the crystal's structure and ground state.", "The gap in r²SCAN is typically 20 to 30% too narrow, by our tests."], "values": {"mean_charges_e": {"Ag": 0.83, "In": 2.11, "Cr": 2.2, "O": -1.0, "H": 0.66}, "charges_of_unlike_sites_e": {"O1": -1.26, "O2": -1.03, "O3": -0.86, "O4": -1.01, "O5": -0.83}, "mean_basin_volumes_Å3": {"Ag": 18.8, "In": 11.3, "Cr": 7.1, "O": 15.2, "H": 1.6}}, "structure": {"cell": {"a": 5.628, "b": 6.046, "c": 7.355, "alpha": 111.15, "beta": 89.72, "gamma": 117.82}, "sites": [["Ag", "1a", 0, 0, 0], ["In", "1b", 0, 0, 0.5], ["Cr", "2i", 0.4018, 0.7681, 0.1833], ["O", "2i", 0.1949, 0.4268, 0.5644], ["O", "2i", 0.251, 0.0749, 0.7584], ["O", "2i", 0.2692, 0.49, 0.2211], ["O", "2i", 0.2947, 0.978, 0.3217], ["O", "2i", 0.3126, 0.6954, 0.9539], ["H", "2i", 0.2528, 0.4965, 0.4612], ["H", "2i", 0.2744, 0.5668, 0.7005]], "relaxed_in": "r²SCAN", "starting_structure": "a calculated one from the Open Quantum Materials Database"}, "ground_state": {"method": "r²SCAN", "program": "our DFT code", "energy_above_hull_meV_per_atom": 0, "magnetic_order": "none"}, "run_times": {"this_property": ["Our DFT code, r²SCAN single point with Bader charges (18 atoms, 210 k-points): 30 s on 16 vCPUs (Intel Xeon)."]}}